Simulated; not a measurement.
{"formula": "MgO", "space_group": "Fm-3m", "property": "the elastic constants, and the bulk, shear and Young's moduli", "method": {"name": "small strains, starting from the crystal as relaxed in r²SCAN+D3", "program": "our DFT code", "run_in": "r²SCAN+D3", "as_run": ["Our DFT code strained the relaxed crystal, in r²SCAN+D3."], "in_general": "The cell is strained slightly along each independent direction, its atoms are relaxed, and the elastic constants are read from the stresses, in the ground state's own method and magnetic order. The moduli are Hill's means for a dense polycrystal at 0 K. They say how a perfect crystal gives at first, and nothing of when it yields or breaks. Our DFT code, VASP or ABINIT gives the forces and stresses, and our own scripts fit the constants to them. Outside our DFT code they also relax the atoms, and they correct VASP's stress for its cutoff."}, "notes": ["Our DFT code strained the relaxed crystal, in r²SCAN+D3."], "structure": {"cell": {"a": 4.184}, "sites": [["Mg", "4a", 0, 0, 0], ["O", "4b", 0.5, 0.5, 0.5]], "relaxed_in": "r²SCAN+D3", "starting_structure": "a measured one from the Crystallography Open Database"}, "values": {"bulk_modulus_in_GPa": 172, "shear_modulus_in_GPa": 141, "Young's_modulus_in_GPa": 333}, "notes_on_the_results": {"notes": ["Elastic constants in GPa (atoms relaxed under strains of about 1%): C₁₁ = 329, C₁₂ = 93.8, C₄₄ = 159.", "A polycrystal, by Hill's mean: bulk modulus 172 GPa, shear modulus 141 GPa, Young's modulus 333 GPa, Poisson's ratio 0.18."]}, "run_times": {"this_calculation": ["Our DFT code, r²SCAN+D3 relaxation in a fixed cell for the elastic constants, 2 runs (2 atoms, 10×10×10 k-mesh, 1 step): 2 s each on 4 vCPUs (Intel Xeon)."]}}